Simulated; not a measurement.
{"formula": "Ba3In8Ga3", "space_group": "C2/m", "property": "plasma frequency and Fermi velocity", "method": {"name": "r²SCAN", "program": "The DFT code and BoltzTraP2 26.3.1", "known_error": "In our tests on 28 metals, its plasma frequencies missed the measured ones by 13% in the median and were mostly too high, most of all in the magnets Fe and FeSn, at 1.7 and 2.6 times the measured."}, "notes": ["BoltzTraP2 interpolated the bands from 8816 irreducible k-points. The sums over the Fermi surface are at 300 K, without spin–orbit coupling. The plasma frequency is Drude's, unscreened. All electrons are taken to have one mean free path λ, which isn't calculated. Correlations that make electrons heavier are left out."], "structure": {"cell": {"a": 18.268, "b": 4.867, "c": 11.218, "beta": 127.49}, "sites": [["Ba", "2a", 0, 0, 0], ["Ba", "4i", 0.3202, 0, 0.3219], ["In", "4i", 0.1443, 0, 0.8716], ["In", "4i", 0.1568, 0, 0.4217], ["In", "4i", 0.3356, 0, 0.9563], ["In", "4i", 0.4963, 0, 0.7124], ["Ga", "2c", 0, 0, 0.5], ["Ga", "4i", 0.3382, 0, 0.7106]], "relaxed_in": "r²SCAN", "starting_structure": "a calculated one from the Alexandria database"}, "values": {"plasma_frequency_eV": 4.05, "rms_fermi_velocity_1e5_m_per_s": 6.55, "resistivity_times_mean_free_path_1e-16_ohm_m2": 21.3, "lowest_plasma_frequency_eV": 3.87, "highest_plasma_frequency_eV": 4.14, "resistivity_times_mean_free_path_along_best_axis_1e-16_ohm_m2": 19.4, "resistivity_times_mean_free_path_along_worst_axis_1e-16_ohm_m2": 23.7}, "ground_state": {"method": "r²SCAN", "program": "dft", "energy_above_hull_meV_per_atom": 86, "magnetic_order": "none"}, "notes_on_the_results": {"notes": ["The plasma frequency is 4.14 eV along b, 4.13 at 25° from [101] and 3.87 at 7° from [10−1], with a root mean square of 4.05. On their own k-mesh, these sums have 0.41 states per eV and atom at the Fermi level.", "The resistivity times λ is 19.4 × 10⁻¹⁶ Ω m² along b, 21.2 at 19° from the normal to the ab plane and 23.7 at 19° from a, with a harmonic mean of 21.3."]}, "run_times": {"this_property": ["r²SCAN single point with band energies, 16 runs (14 atoms, 135 k-points): from 17 s (bands at 64 k-points) to 3.0 min (bands at 1,763 k-points) on 16 vCPUs, summing to 21 min.", "BoltzTraP2, band interpolation and Boltzmann transport, 5 runs (14 atoms, 6 bands): from 3 s (64 irreducible k-points) to 45 s (2,984 irreducible k-points) on 4 vCPUs (Intel Xeon), summing to 65 s.", "BoltzTraP2, band interpolation and Boltzmann transport (14 atoms, 6 bands, 8,816 irreducible k-points): 3.5 min on 32 vCPUs (AMD EPYC).", "Together these used 7.4 vCPU-hours."]}}